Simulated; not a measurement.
{"title": "HF breaking the last Si–Si back bond of (*Si)Si(OH)₃, on Si(111), with one H on each top Si atom (after 2 H₂O)", "sort": "cleavage of the last back bond", "process": "chemical etching, by neutral molecules or atoms in a vacuum, with no ions, light or solvent", "equation": "(*Si)Si(OH)₃ + HF(g) → *SiH + SiF(OH)₃(g)", "notation": "A star marks an atom that is bound to the rest of the solid, a dot a dangling bond, and (g) one molecule or atom in the gas.", "surface": "Si(111), with one H on each top Si atom. On the reacting Si atom, OH took the place of H. The surface had already been through (*Si)₃Si(OH) + H₂O(g) → (*Si)₂Si(OH)₂ + *SiH. Then came (*Si)₂Si(OH)₂ + H₂O(g) → (*Si)Si(OH)₃ + *SiH. Each earlier step gave the lowest such product that a search found, whatever its barrier.", "molecules": ["HF, hydrogen fluoride"], "series": [{"series": "A molecule breaks one of a surface atom's bonds (the proton's relay: none; the surface: Si(111), with one H on each top Si atom; the site: 1; the bond: to *Si (a back bond); the atom's end groups: (OH)₃; the atom's bonds to the solid: 1; the earlier steps: 2 × H₂O)", "what_changes": "the etchant", "here": "HF"}, {"series": "A molecule breaks one of a surface atom's bonds (the etchant: HF; the proton's relay: none; the atom's end groups: (OH)₃; the atom's bonds to the solid: 1; the earlier steps: 2 × H₂O; the kind of bond: one to the solid)", "what_changes": "the surface and its site", "here": "Si(111), with one H on each top Si atom; site 1; (*Si)Si(OH)₃; bond to *Si (a back bond)"}, {"series": "A molecule breaks one of a surface atom's bonds (the etchant: HF; the proton's relay: none; the surface: Si(111), with one H on each top Si atom; the site: 1; the atom's end groups at first: (OH); the kind of bond: one to the solid; the earlier steps' gas: H₂O)", "what_changes": "the number of earlier steps on that atom", "here": "2, (*Si)Si(OH)₃, bond to *Si (a back bond)"}], "method": {"slab": "The slab was cut from the bulk crystal, with 3 bilayers and an H-capped back. The lowest bilayer and its H are held. For this record DFT relaxed all but the 27 held atoms of the slab's 79 (Si₅₄H₂₂O₃), in a periodic cell of 11.53 by 11.53 Å at 120° (1.15 nm²) that is 27.5 Å high.", "dft": "Plane-wave PAW DFT, with a cutoff of 570 eV (around which the plane waves fade out), a 2×2 mesh of k-points shifted from Γ by 0.5 and 0.5 of a step, Gaussian smearing of 0.01 eV and a dipole correction. Each gas is one molecule in a box, at the same cutoff. Structures were converged on r²SCAN+rVV10's own forces, to 0.03 eV/Å unless a doubt says otherwise, by our optimiser, in which a learned potential only chooses the next point. Each energy is then a single point with a search for lower electronic states, magnetic ones included. The values in HSE06-D3(BJ), rev-vdW-DF2 and RPBE are such single points on r²SCAN+rVV10's structures, and not those methods' own minima or saddles. RPBE has no dispersion term, so can put a state that dispersion binds, as it does a large adsorbed molecule, far too high.", "search": "Paths were searched with the potential PET-MAD (PET-MAD-S 1.6, learned from r²SCAN without spin), with D3(BJ) added. From 1 choice of reacting atoms it relaxed 111 poses with the bonds half made, tried to climb from 16 of them to saddles, and drove the bonds from 10 other starts, and found 23 paths, repeats included. 4 of the lowest paths were then tried in DFT. Each saddle has a negative curvature in DFT, and was followed down on both sides. A lower path, or another reaction altogether, may exist. Any barrier between the gas and the path's start wasn't searched for in DFT. Beside those counts, a second search from 29 new starts, with another learned potential, offered DFT one further path. The lowest product was also sought by a second search, from new starts. ", "clusters": "A value “on a cluster” is the slab's in HSE06-D3(BJ), plus the named method's less HSE06-D3(BJ)'s on H13FO3Si5, which is cut from each structure around the reacting atoms, with H on its 7 cut bonds. A gas is its own cluster. Those runs are the DFT code's, all-electron and scalar-relativistic, with the functionals in x2c-TZVPPall with added diffuse functions, and with no counterpoise correction. CCSD(T) is on restricted Hartree–Fock orbitals, with a frozen core and frozen natural orbitals, in x2c-TZVPPall, and MP2 adds the step to x2c-QZVPPall with diffuse functions, without extrapolating. Whatever the cluster leaves out, such as most of a molecule's binding by dispersion, stays the hybrid's. As a test of the cut, the change from r²SCAN+rVV10 to HSE06-D3(BJ) in the barrier differs by 0.01 eV between cluster and slab, or 0% of that value.", "zero_point_terms": "They are harmonic, from the vibrations of 15 atoms at and around the reacting bonds, with all the others held.", "warnings": "The optimiser's points go through the program's interface for dynamics, which can warn of a trajectory's energy whenever the search jumps to an unrelated structure. A real change of electronic state at a given structure shows against its single point, and is then listed as a doubt."}, "known_errors": ["Where 17 saddles from the same search were set against experiments, mostly for small molecules on silicon and metals, r²SCAN+rVV10's energy from the gas was off by 0.38 eV on average (70% of their mean size), and too low in 16. Against seven measured activation energies of eliminations from silanes, halodisilanes and germanes in the gas, r²SCAN+rVV10 with zero-point terms was off by 0.18 eV on average (8%), and missed our mark on the changes between like reactions (0.28 eV off, or about 100% of their mean size). On those molecules ωB97M-V (7%) and CCSD(T) (5%) met our marks. The highest step of one atom's removal didn't predict the measured activation energies of eight whole etches of Si and SiO₂, and missed our mark. Three of those, all by halogens or their atoms, had a stage for which no path to a stable product was found, and the other five were off by 0.8 eV on average (about 80%).", "In a random 44 steps with a whole barrier, a harder search from another seed moved that by a mean 0.04 eV (3%), and lowered no highest saddle by over 0.05 eV, but in two it found only a barrier 0.3 or 0.5 eV (5 or 48%) higher. Of eight with a partial or stray path, it lowered one by 1.05 eV (75% of those barriers' mean). Of 11 with no barrier, it gave a saddle in one. ", "Energies are electronic ones, extrapolated to no smearing, with no zero-point, thermal or entropy terms and no spin–orbit coupling. They hold for this slab and coverage, and the slab's size wasn't varied for this case.", "A surface that earlier steps prepared may not be in its lowest form. ", "The earlier steps leave the group in a pit, where its neighbours' new atoms can press on it, and its leaving relieves that strain. "], "reacting_bonds": {"mechanism_searched": "The reacting Si atom gains F, and the Si atom from which it parts gains H.", "site_and_mechanism": "directly", "bonds_to_form": ["Si46–F80", "Si43–H81"], "bonds_to_break": ["F80–H81", "Si46–Si43"]}, "outcome": "Two saddles were found on the path. On the way other bonds change, and later change back (in intermediate 1, O72–H81 formed). A proton is held on the way by the surface's own O, so the surface helps this path as a base or a relay would. ", "values": [{"quantity": "barrier", "definition": "The energy of saddle 1 less that of the adsorbed complex. It's the path's largest rise from a minimum to a later saddle. The path itself starts 0.04 eV above the latter, and no barrier between those two was calculated.", "eV": {"r²SCAN+rVV10": 1.29, "CCSD(T) on a cluster": 1.46, "HSE06-D3(BJ)": 1.37, "rev-vdW-DF2": 1.27, "RPBE": 1.36, "ωB97M-V on a cluster": 1.38}, "agreement": "The slab's 3 methods with dispersion span 0.10 eV, or 8% of r²SCAN+rVV10's value.", "zero_point_term_to_add_eV": {"r²SCAN+rVV10": -0.05}}, {"quantity": "saddle's energy from the gas", "definition": "The energy of saddle 1 less that of the reactants apart. It's negative where the saddle lies below the gas's level.", "eV": {"r²SCAN+rVV10": 0.74, "CCSD(T) on a cluster": 0.99, "HSE06-D3(BJ)": 0.86, "rev-vdW-DF2": 0.76, "RPBE": 1.07, "ωB97M-V on a cluster": 0.87}, "agreement": "The slab's 3 methods with dispersion agree on the sign, and span 0.12 eV, or 16% of r²SCAN+rVV10's value. RPBE, without dispersion, has the same sign as r²SCAN+rVV10.", "zero_point_term_to_add_eV": {"r²SCAN+rVV10": 0.05}}, {"quantity": "reverse barrier", "definition": "The energy of saddle 1 less that of the path's end. It's the largest such rise on the way back from the path's end.", "eV": {"r²SCAN+rVV10": 3.0, "CCSD(T) on a cluster": 3.3, "HSE06-D3(BJ)": 2.97, "rev-vdW-DF2": 2.83, "RPBE": 3.07, "ωB97M-V on a cluster": 3.2}, "agreement": "The slab's 3 methods with dispersion span 0.17 eV, or 6% of r²SCAN+rVV10's value.", "zero_point_term_to_add_eV": {"r²SCAN+rVV10": 0.04}}, {"quantity": "adsorption energy", "definition": "The energy of the adsorbed complex less that of the reactants apart. It's negative where the gas binds, before it reacts. Only places near the reacting sites were searched.", "eV": {"r²SCAN+rVV10": -0.55, "CCSD(T) on a cluster": -0.47, "HSE06-D3(BJ)": -0.51, "rev-vdW-DF2": -0.51, "RPBE": -0.29, "ωB97M-V on a cluster": -0.5}, "agreement": "The slab's 3 methods with dispersion agree on the sign, and span 0.04 eV, or 7% of r²SCAN+rVV10's value. RPBE, without dispersion, has the same sign as r²SCAN+rVV10.", "zero_point_term_to_add_eV": {"r²SCAN+rVV10": 0.1}}, {"quantity": "reaction energy", "definition": "The energy of the products apart less that of the reactants apart. It's negative where the step releases energy. The surface after was relaxed from this path's end, and may not be in its lowest form.", "eV": {"r²SCAN+rVV10": -1.84, "CCSD(T) on a cluster": -1.87, "HSE06-D3(BJ)": -1.62, "rev-vdW-DF2": -1.68, "RPBE": -2.27, "ωB97M-V on a cluster": -1.86}, "agreement": "The slab's 3 methods with dispersion agree on the sign, and span 0.22 eV, or 12% of r²SCAN+rVV10's value. RPBE, without dispersion, has the same sign as r²SCAN+rVV10.", "zero_point_term_to_add_eV": {"r²SCAN+rVV10": 0.01}}, {"quantity": "reaction energy before anything leaves", "definition": "The energy of the path's end less that of the reactants apart.", "eV": {"r²SCAN+rVV10": -2.26, "CCSD(T) on a cluster": -2.32, "HSE06-D3(BJ)": -2.1, "rev-vdW-DF2": -2.07, "RPBE": -2.0, "ωB97M-V on a cluster": -2.32}, "agreement": "The slab's 3 methods with dispersion agree on the sign, and span 0.19 eV, or 8% of r²SCAN+rVV10's value. RPBE, without dispersion, has the same sign as r²SCAN+rVV10.", "zero_point_term_to_add_eV": {"r²SCAN+rVV10": 0.01}}, {"quantity": "desorption energy of what leaves", "definition": "The energy of the products apart less that of the path's end. It includes the surface's relaxation afterwards, and no barrier to it was searched for.", "eV": {"r²SCAN+rVV10": 0.42, "CCSD(T) on a cluster": 0.45, "HSE06-D3(BJ)": 0.48, "rev-vdW-DF2": 0.39, "RPBE": -0.27, "ωB97M-V on a cluster": 0.46}, "agreement": "The slab's 3 methods with dispersion agree on the sign, and span 0.09 eV, or 21% of r²SCAN+rVV10's value. RPBE, without dispersion, has the opposite sign to r²SCAN+rVV10.", "zero_point_term_to_add_eV": {"r²SCAN+rVV10": -0.01}}], "rate_constants": {"about": "log₁₀ of rates in s⁻¹ over one saddle at one site, by harmonic transition-state theory. Each takes its method's energies, and r²SCAN+rVV10's quantum vibrations of the atoms that the zero-point terms cover, with those under 50 cm⁻¹ raised to that. The spread is that of the methods with dispersion. It isn't the whole error, since tunnelling, other paths, anharmonic motion and the other atoms' entropy are left out. None is given where a barrier is too low for the theory, or from a molecule that the method binds by under 3kT. They haven't been checked against measurements, and aren't rates of growth or etching.", "tables": [{"of": "From the gas over saddle 1. It's for a free site and an ideal gas at 1 Torr, and holds while adsorbed molecules mostly desorb again. None is given where they would mostly fill the site.", "rates": [{"celsius": 25, "log10_per_second": {"r²SCAN+rVV10": -10.7, "CCSD(T) on a cluster": -14.9, "HSE06-D3(BJ)": -12.8, "rev-vdW-DF2": -11.0, "RPBE": -16.4, "ωB97M-V on a cluster": -13.0}, "spread_in_decades": 4.2}, {"celsius": 250, "log10_per_second": {"r²SCAN+rVV10": -5.4, "CCSD(T) on a cluster": -7.7, "HSE06-D3(BJ)": -6.6, "rev-vdW-DF2": -5.5, "RPBE": -8.6, "ωB97M-V on a cluster": -6.6}, "spread_in_decades": 2.3}, {"celsius": 600, "log10_per_second": {"r²SCAN+rVV10": -2.5, "CCSD(T) on a cluster": -3.9, "HSE06-D3(BJ)": -3.2, "rev-vdW-DF2": -2.6, "RPBE": -4.4, "ωB97M-V on a cluster": -3.3}, "spread_in_decades": 1.4}]}, {"of": "From the adsorbed complex over saddle 1. The molecule can desorb instead, so this doesn't rank gases by how readily they react.", "rates": [{"celsius": 25, "log10_per_second": {"r²SCAN+rVV10": -9.1, "CCSD(T) on a cluster": -12.0, "HSE06-D3(BJ)": -10.5, "rev-vdW-DF2": -8.8, "RPBE": -10.3, "ωB97M-V on a cluster": -10.6}, "spread_in_decades": 3.2}, {"celsius": 250, "log10_per_second": {"r²SCAN+rVV10": -0.2, "CCSD(T) on a cluster": -1.8, "HSE06-D3(BJ)": -1.0, "rev-vdW-DF2": 0.0, "RPBE": -0.9, "ωB97M-V on a cluster": -1.0}, "spread_in_decades": 1.8}, {"celsius": 600, "log10_per_second": {"r²SCAN+rVV10": 4.5, "CCSD(T) on a cluster": 3.5, "HSE06-D3(BJ)": 4.0, "rev-vdW-DF2": 4.6, "RPBE": null, "ωB97M-V on a cluster": 4.0}, "spread_in_decades": 1.1}]}, {"of": "Backwards from the path's end over saddle 1. The molecule can desorb instead, so this doesn't rank gases by how readily they react.", "rates": [{"celsius": 25, "log10_per_second": {"r²SCAN+rVV10": -40.5, "CCSD(T) on a cluster": -45.5, "HSE06-D3(BJ)": -39.9, "rev-vdW-DF2": -37.5, "RPBE": null, "ωB97M-V on a cluster": -43.7}, "spread_in_decades": 8.0}, {"celsius": 250, "log10_per_second": {"r²SCAN+rVV10": -18.6, "CCSD(T) on a cluster": -21.5, "HSE06-D3(BJ)": -18.3, "rev-vdW-DF2": -16.9, "RPBE": null, "ωB97M-V on a cluster": -20.5}, "spread_in_decades": 4.6}, {"celsius": 600, "log10_per_second": {"r²SCAN+rVV10": -7.1, "CCSD(T) on a cluster": -8.8, "HSE06-D3(BJ)": -6.8, "rev-vdW-DF2": -6.0, "RPBE": null, "ωB97M-V on a cluster": -8.2}, "spread_in_decades": 2.8}]}]}, "notes": ["Where two minima follow each other on the path, the saddle between them wasn't located. They can differ in conformation or in bonding.", "No saddle was located between intermediate 1 and intermediate 2. But a chain of 25 DFT points joins them, in steps of at most 0.45 Å for an atom and 0.15 Å for a bond, and in r²SCAN+rVV10 its top lies at +0.40 eV, against +0.74 eV for saddle 1.", "A separate search over sites and conformers found no product of this equation alone that lies more than 0.05 eV below this path's."], "states": {"about": "All of these are r²SCAN+rVV10's, unless a key names another method. An atom's number is its place in the cell, and a bonded neighbour is any atom within about 1.3 times the sum of the covalent radii, which at a saddle can be a mere contact. Energies count from the surface before the step, with any arriving gas far away. An imaginary wavenumber is from DFT's curvature along a direction that the optimiser's model gave, so its size is a lower limit. Stiff vibrations are the harmonic ones above 1300 cm⁻¹, of the atoms around the reacting bonds alone. Bader's charges are left out where their basins were doubtful, and on a slab with covalent bonds between like atoms, where their signs can mislead. Löwdin's are on another scale, and are too positive by the electrons that their orbitals miss, as their mean shows. A slab's gap and edges are those of the whole thin slab at its k-points, surface states and underside included, so they aren't the material's own. Those points omit Γ, so they can overstate even the slab's gap, and serve only to compare states. Where a molecule has no bound empty level, its LUMO is a state of its box. The dipole is the whole cell's, and is positive where its positive end is on top.", "in_order": [{"state": "the surface before the step", "is": "a minimum", "lengths_Å": {"Si46–Si43": 2.39}, "stiff_vibrations_per_cm": [2089, 2137, 3778, 3828, 3848], "bonded_neighbours_Å": {"Si43": "Si52 2.34, Si47 2.35, Si46 2.39, Si28 2.46", "Si46": "O77 1.64, O74 1.64, O72 1.64, Si43 2.39"}, "loewdin_charges_e": {"Si43": -0.07, "Si46": 1.48, "mean of all atoms": 0.04}, "gap_eV": {"r²SCAN+rVV10": 1.5, "HSE06-D3(BJ)": 1.93}, "band_edges_from_the_vacuum_eV": {"r²SCAN+rVV10": {"highest_filled": -4.85, "lowest_empty": -3.35}, "HSE06-D3(BJ)": {"highest_filled": -5.1, "lowest_empty": -3.18}}, "dipole_e_Å": 0.15}, {"state": "the arriving gas", "is": "a molecule of HF", "lengths_Å": {"F80–H81": 0.92}, "stiff_vibrations_per_cm": [4095], "bonded_neighbours_Å": {"F80": "H81 0.92", "H81": "F80 0.92"}, "loewdin_charges_e": {"F80": -0.46, "H81": 0.53, "mean of all atoms": 0.04}, "homo_lumo_gap_eV": {"r²SCAN+rVV10": 9.73, "HSE06-D3(BJ)": 10.74}}, {"state": "the adsorbed complex", "is": "a minimum off the path, the lowest that was found with the gas whole, which may lie at another site", "energy_eV": -0.55, "lengths_Å": {"F80–H81": 0.95, "H81–O72": 1.61, "F80–H76": 1.92}, "stiff_vibrations_per_cm": [2075, 2165, 3350, 3679, 3742, 3826], "bonded_neighbours_Å": {"O72": "H73 0.96, Si46 1.68", "H76": "O74 0.97", "F80": "H81 0.95", "H81": "F80 0.95"}, "loewdin_charges_e": {"O72": -0.74, "H76": 0.42, "F80": -0.48, "H81": 0.47, "mean of all atoms": 0.04}, "gap_eV": {"r²SCAN+rVV10": 1.5, "HSE06-D3(BJ)": 1.93}, "dipole_e_Å": -0.05}, {"state": "the path's start", "is": "a minimum", "energy_eV": -0.5, "lengths_Å": {"Si46–F80": 3.35, "Si43–H81": 4.36, "F80–H81": 0.95, "Si46–Si43": 2.39}}, {"state": "saddle 1", "is": "a saddle", "energy_eV": 0.74, "lengths_Å": {"Si46–F80": 1.98, "Si43–H81": 3.96, "F80–H81": 1.26, "Si46–Si43": 2.49}, "angles_deg": {"H81–F80–Si46": 73, "Si43–Si46–F80": 159, "F80–H81–Si43": 102, "Si46–Si43–H81": 25}, "imaginary_wavenumber_per_cm": 587, "stiff_vibrations_per_cm": [2013, 2075, 2167, 3493, 3739, 3794], "bonded_neighbours_Å": {"Si43": "Si52 2.35, Si47 2.35, Si46 2.49, Si28 2.50", "Si46": "O74 1.63, O77 1.63, O72 1.79, F80 1.98, Si43 2.49", "F80": "H81 1.26, Si46 1.98", "H81": "O72 1.11, F80 1.26"}, "loewdin_charges_e": {"Si43": -0.11, "Si46": 1.54, "F80": -0.53, "H81": 0.44, "mean of all atoms": 0.04}, "gap_eV": {"r²SCAN+rVV10": 1.49, "HSE06-D3(BJ)": 1.92}, "dipole_e_Å": -0.06, "other_bonds_since_the_reactants": "O72–H81 formed"}, {"state": "intermediate 1", "is": "a minimum", "energy_eV": 0.34, "lengths_Å": {"Si46–F80": 1.65, "Si43–H81": 3.99, "F80–H81": 2.1, "Si46–Si43": 2.74}, "other_bonds_since_the_reactants": "O72–H81 formed"}, {"state": "intermediate 2", "is": "a minimum", "energy_eV": -0.28, "lengths_Å": {"Si46–F80": 1.56, "Si43–H81": 3.09, "F80–H81": 3.39, "Si46–Si43": 3.85}, "other_bonds_since_the_reactants": "O72–H81 formed"}, {"state": "saddle 2", "is": "a saddle", "energy_eV": -0.06, "lengths_Å": {"Si46–F80": 1.56, "Si43–H81": 2.3, "F80–H81": 3.45, "Si46–Si43": 4.07}, "angles_deg": {"H81–F80–Si46": 33, "Si43–Si46–F80": 145, "F80–H81–Si43": 141, "Si46–Si43–H81": 28}, "imaginary_wavenumber_per_cm": 382, "stiff_vibrations_per_cm": [1592, 1879, 2071, 2752, 3116, 3530, 3698], "bonded_neighbours_Å": {"Si43": "Si47 2.34, Si52 2.35, Si28 2.36", "Si46": "F80 1.56, O74 1.59, O77 1.59, O72 1.75", "F80": "Si46 1.56", "H81": "O72 1.02"}, "loewdin_charges_e": {"Si43": -0.35, "Si46": 1.96, "F80": -0.46, "H81": 0.39, "mean of all atoms": 0.04}, "gap_eV": {"r²SCAN+rVV10": 1.14, "HSE06-D3(BJ)": 1.54}, "dipole_e_Å": 0.18, "other_bonds_since_the_reactants": "O72–H81 formed"}, {"state": "the path's end", "is": "a minimum", "energy_eV": -2.26, "lengths_Å": {"Si46–F80": 1.58, "Si43–H81": 1.47, "F80–H81": 4.9, "Si46–Si43": 4.51}, "stiff_vibrations_per_cm": [2123, 2159, 2293, 3806, 3836, 3850], "bonded_neighbours_Å": {"Si43": "H81 1.47, Si47 2.32, Si52 2.32, Si28 2.35", "Si46": "F80 1.58, O77 1.62, O74 1.62, O72 1.63", "F80": "Si46 1.58", "H81": "Si43 1.47"}, "loewdin_charges_e": {"Si43": 0.13, "Si46": 1.93, "F80": -0.49, "H81": -0.06, "mean of all atoms": 0.04}, "gap_eV": {"r²SCAN+rVV10": 1.49, "HSE06-D3(BJ)": 1.92}, "dipole_e_Å": -0.29}, {"state": "the surface after the step", "is": "a minimum", "lengths_Å": {"Si43–H81": 1.47}, "stiff_vibrations_per_cm": [2146, 2150, 2271], "bonded_neighbours_Å": {"Si43": "H81 1.47, Si47 2.32, Si52 2.32, Si28 2.35", "H81": "Si43 1.47"}, "loewdin_charges_e": {"Si43": 0.13, "H81": -0.06, "mean of all atoms": 0.04}, "gap_eV": {"r²SCAN+rVV10": 1.49, "HSE06-D3(BJ)": 1.92}, "band_edges_from_the_vacuum_eV": {"r²SCAN+rVV10": {"highest_filled": -5.06, "lowest_empty": -3.57}, "HSE06-D3(BJ)": {"highest_filled": -5.3, "lowest_empty": -3.38}}, "dipole_e_Å": 0.0}, {"state": "the leaving gas", "is": "a molecule of SiH₃O₃F", "lengths_Å": {"Si46–F80": 1.58}, "stiff_vibrations_per_cm": [3887, 3889, 3898], "bonded_neighbours_Å": {"Si46": "F80 1.58, O74 1.62, O77 1.62, O72 1.63", "F80": "Si46 1.58"}, "loewdin_charges_e": {"Si46": 1.94, "F80": -0.49, "mean of all atoms": 0.05}, "homo_lumo_gap_eV": {"r²SCAN+rVV10": 7.49, "HSE06-D3(BJ)": 8.23}}]}, "structures": {"about": "Positions in Å of the reacting groups and the atoms that hold them, with the vacuum along +z. The minima and saddles are r²SCAN+rVV10's. The slab is periodic in its plane, so two bonded atoms may be printed a cell apart.", "the path's start": "Si28 1.99 5.51 11.59; Si43 1.83 5.58 14.04; Si46 2.79 4.88 16.11; Si47 1.84 7.87 14.52; Si52 -0.16 4.46 14.56; O72 1.87 5.72 17.21; H73 1.91 6.68 17.21; O74 4.32 5.28 16.50; H76 5.05 4.74 16.18; O77 2.44 3.33 16.45; H79 1.91 3.18 17.25; F80 0.83 3.90 18.63; H81 1.10 4.73 18.25", "saddle 1": "Si28 1.98 5.50 11.64; Si43 1.87 5.57 14.14; Si46 2.70 4.93 16.39; Si47 1.84 7.89 14.49; Si52 -0.16 4.46 14.56; O72 1.46 5.99 17.13; H73 1.54 6.93 16.91; O74 4.21 5.50 16.61; H76 4.65 5.76 15.79; O77 2.30 3.35 16.35; H79 2.31 2.93 17.22; F80 2.72 4.71 18.36; H81 1.89 5.62 18.09", "saddle 2": "Si28 1.93 5.53 11.50; Si43 2.07 5.44 13.86; Si46 3.38 4.52 17.60; Si47 1.92 7.70 14.43; Si52 0.00 4.49 14.44; O72 2.09 5.53 17.00; H73 2.24 6.49 16.77; O74 4.73 4.86 16.83; H76 4.78 4.82 15.86; O77 2.75 3.06 17.59; H79 2.72 2.46 16.83; F80 3.51 5.01 19.07; H81 1.74 5.16 16.12", "the path's end": "Si28 1.92 5.55 11.42; Si43 1.82 5.62 13.77; Si46 3.94 4.46 17.58; Si47 1.89 7.81 14.53; Si52 -0.02 4.43 14.55; O72 3.92 5.90 16.82; H73 3.35 6.59 17.16; O74 5.23 3.64 17.05; H76 6.06 4.10 16.93; O77 2.62 3.56 17.35; H79 2.59 2.93 16.63; F80 3.99 4.73 19.13; H81 3.03 4.99 14.33"}, "run_times": ["relaxations with the learned potential PET-MAD and D3(BJ), 2 runs (73 to 79 atoms): 78 to 466 s each on 8 vCPUs (AMD EPYC).", "r²SCAN+rVV10 relaxation, with the learned potential PET-MAD choosing the steps, 20 runs (73 to 81 atoms): 27 to 135 s each on 16 vCPUs (AMD EPYC, AMD EPYC 9755, Intel Xeon, Intel Xeon 6975P-C).", "r²SCAN+rVV10 single point, with a search for lower electronic states, 29 runs (73 to 81 atoms): 36 to 147 s each on 16 vCPUs (AMD EPYC, AMD EPYC 9755, Intel Xeon, Intel Xeon 6975P-C).", "search for the lowest product with the learned potential PET-MAD and D3(BJ), 3 runs (76 to 81 atoms): 105 to 312 s each on 16 vCPUs (AMD EPYC, Intel Xeon).", "r²SCAN+rVV10 relaxation of a molecule in the DFT code, with the learned potential PET-MAD choosing the steps, 5 runs (2 to 8 atoms): 9 to 58 s each on 8 vCPUs (AMD EPYC, AMD EPYC 9755).", "r²SCAN+rVV10 single point of a molecule in the DFT code, with a search for lower electronic states, 5 runs (2 to 8 atoms): 13 to 51 s each on 8 vCPUs (AMD EPYC, AMD EPYC 9755).", "search for the step's paths with the learned potential PET-MAD and D3(BJ) (81 atoms): 1,812 s on 16 vCPUs (AMD EPYC).", "starts for a second search with the learned potential PET-MAD and D3(BJ) (81 atoms): 248 s on 8 vCPUs (AMD EPYC).", "searches for saddles and their ends with a learned potential, and not DFT (81 atoms): 39 s on one shared H100.", "single points on a second search's paths with the learned potential PET-MAD and D3(BJ) (81 atoms): 104 s on 4 vCPUs (AMD EPYC).", "r²SCAN+rVV10 search for saddles and their ends in the DFT code, with the learned potential PET-MAD choosing the steps (81 atoms): 601 s on 16 vCPUs (AMD EPYC).", "first guesses at the step's saddles with the learned potential PET-MAD and D3(BJ) (81 atoms): 191 s on 16 vCPUs (Intel Xeon).", "relaxations with a learned potential, and not DFT (73 atoms): 13 s on one shared H100.", "checks of the proposed structures with the learned potential PET-MAD and D3(BJ) (81 atoms): 37 s on 8 vCPUs (Intel Xeon).", "rev-vdW-DF2 single point of a molecule in the DFT code, with a search for lower electronic states, 3 runs (2 to 8 atoms): 9 to 31 s each on 8 vCPUs (AMD EPYC, AMD EPYC 9755).", "RPBE single point of a molecule in the DFT code, with a search for lower electronic states, 3 runs (2 to 8 atoms): 6 to 18 s each on 8 vCPUs (AMD EPYC, AMD EPYC 9755).", "HSE06-D3(BJ) single point of a molecule in the DFT code, with a search for lower electronic states, 3 runs (2 to 8 atoms): 12 to 42 s each on 8 vCPUs (AMD EPYC, AMD EPYC 9755).", "ωB97M-V single point of a molecule in the DFT code, with a search for lower electronic states, 2 runs (2 to 8 atoms): 30 to 108 s each on 8 vCPUs (AMD EPYC, Intel Xeon).", "rev-vdW-DF2 single point, with a search for lower electronic states (79 atoms): 34 s on 16 vCPUs (AMD EPYC).", "RPBE single point, with a search for lower electronic states (79 atoms): 34 s on 16 vCPUs (AMD EPYC).", "HSE06-D3(BJ) single point, with a search for lower electronic states (79 atoms): 17 s on one H200.", "ωB97M-V single point, with a search for lower electronic states (79 atoms): 42 s on one H200.", "rev-vdW-DF2 single points on 4 structures in the DFT code, with a search for lower electronic states (81 atoms): 139 s on 16 vCPUs (AMD EPYC).", "RPBE single points on 4 structures in the DFT code, with a search for lower electronic states (81 atoms): 112 s on 16 vCPUs (AMD EPYC).", "HSE06-D3(BJ) single points on 4 structures in the DFT code, with a search for lower electronic states (81 atoms): 73 s on one H200.", "ωB97M-V single points on 4 structures in the DFT code, with a search for lower electronic states (81 atoms): 142 s on one H200.", "r²SCAN+rVV10 force constants by finite differences in the DFT code, 9 runs (73 to 81 atoms): 319 to 1,825 s each on 16 vCPUs (AMD EPYC, AMD EPYC 9755).", "r²SCAN+rVV10 force constants by finite differences in the DFT code, 3 runs (2 to 8 atoms): 25 to 420 s each on 8 vCPUs (AMD EPYC, AMD EPYC 9755).", "r²SCAN+rVV10 search for a saddle and its ends in the DFT code, with the learned potential PET-MAD choosing the steps, 2 runs (81 atoms): 722 to 845 s each on 16 vCPUs (AMD EPYC 9755).", "r²SCAN+rVV10 chain of points between two minima in the DFT code, with the learned potential PET-MAD choosing the steps (81 atoms): 1,225 s on 16 vCPUs (AMD EPYC 9755).", "rev-vdW-DF2 single points on 5 structures in the DFT code, with a search for lower electronic states (81 atoms): 474 s on 16 vCPUs (AMD EPYC 9755).", "RPBE single points on 5 structures in the DFT code, with a search for lower electronic states (81 atoms): 308 s on 16 vCPUs (AMD EPYC 9755).", "HSE06-D3(BJ) single points on 5 structures in the DFT code, with a search for lower electronic states (81 atoms): 74 s on one H100.", "single points of a molecule or a capped cluster in HSE06-D3(BJ), ωB97M-V, r²SCAN+rVV10, in a triple-zeta basis, in the DFT code, 8 runs (2 to 22 atoms): 3 to 31 s each on 8 vCPUs (AMD EPYC, AMD EPYC 9755, Intel Xeon).", "CCSD(T) of a molecule or a capped cluster in a triple-zeta basis, with MP2 in a quadruple-zeta one, in the DFT code, 5 runs (20 to 22 atoms): 84 to 239 s each on 16 vCPUs (AMD EPYC, AMD EPYC 9755).", "CCSD(T) of a molecule or a capped cluster in a triple-zeta basis, with MP2 in a quadruple-zeta one, in the DFT code, 3 runs (2 to 14 atoms): 4 to 69 s each on 8 vCPUs (AMD EPYC, AMD EPYC 9755)."]}